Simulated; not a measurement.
{"fragment": "Ni(cyclo[CCHCHCHCH])", "formula": "NiC5H4", "face": "NiAl(110)", "about": "Part of a network of reactions for the thermal atomic layer deposition of NiAl on itself. The slab was cut from the crystal at rev-vdW-DF2's lattice (a = 2.881 Å), and is 6.2 Å thick, with its lowest 50% of atoms held and Al and Ni outermost. In rev-vdW-DF2 it had the lowest surface energy of 8 endings of 5 low-index faces that aren't polar, each in its smallest cell, at chemical potentials midway between those of the film's equilibria with its two neighbouring solids. In rev-vdW-DF2's tests of this slab with Cl, CO and an adatom, a finer k-mesh than the energies' moved an energy of adsorption by up to 0.02 eV (1.2%), a wider cell (where the site was the same) by 0.01 eV (1.1%), and more held layers by 0.04 eV (2.9%), where the percentages are of those energies' mean size.", "method": "Plane-wave PAW DFT. rev-vdW-DF2 made the structures and vibrations, from starts that learned potentials proposed, and r²SCAN+rVV10, optB88-vdW and RPBE are single points on those structures. optB88-vdW is close kin to rev-vdW-DF2, so their agreement shows little, and RPBE has no dispersion, so it binds large fragments too weakly. A star marks what is adsorbed. Each fragment is alone in its cell on a clean face, where a film that grows is crowded and rough. Energies are electronic, with no zero-point energy unless they say so. The slab is Al32Ni32, with its lowest 32 atoms held, in a cell of 0.94 nm² by 22.5 Å, with a dipole correction. Its k-mesh is 2×2 shifted for structures and 3×3 for energies, which are extrapolated from a Gaussian smearing of 0.2 eV. Each energy had a search for lower electronic states. rev-vdW-DF2's also tested for a magnet, and the other methods have spin only where it found one. Free molecules and solids were relaxed in rev-vdW-DF2 too, in cells and meshes of their own, and each method has one cutoff for them and the slab. Atoms count as bonded within 1.22 times the sum of their covalent radii plus 0.1 Å, and hollows of different stacking aren't told apart. Wavenumbers are with the slab held still, so by the reduced mass the stretch of a bond to one of its atoms is too low, by up to about half where that atom is much the lighter.", "search": "The learned potential PET-MAD relaxed 64 starts, which were made by docking it at random sites. It then tried 32 changes to the lowest. Another learned potential relaxed 96 more starts. DFT relaxed 5 of the proposed structures.", "known_errors": ["Against 9 binding energies of H, O and small molecules on Ru, Rh and Ir, derived from measurements, the mean absolute error was 0.33 eV (29% of the mean size) in rev-vdW-DF2, 0.49 (43%) in r²SCAN+rVV10, 0.33 (29%) in optB88-vdW and 0.29 (25%) in RPBE. In rev-vdW-DF2, all of them were too strong. RPBE's error is mostly that of NH₃ and two alkanes, which it binds too weakly or not at all. In rev-vdW-DF2, 7 differences between them of over 0.2 eV (0.61 on average) were 25% off, and 100% had the right sign. So rev-vdW-DF2 missed our pass mark (0.2 eV and 25%, with differences under 50% off and 85% right in sign). Trends between faces are barely tested. No measured case had a halogen, a precursor or a large ligand, or was on Mo or a compound.", "In all 26 whole reactions that were checked against tabulated enthalpies (of metal halides, carbonyls and RuO₄), all four methods put the way from the gaseous precursor to the film too far uphill, by a mean 1.6 to 1.9 eV a molecule (47% to 57% of the mean size). Their spread doesn't show this error, and how it's shared among the steps is unknown.", "A random 75 early fragments were searched again, about three times as hard and from another seed. In rev-vdW-DF2 that found a state over 0.1 eV lower (3% of a mean formation energy) in 6 of them, by at most 0.8 eV. The larger ones among them had had about 50 to 65 starts on PET-MAD, where later ones have 112."], "formation_energy_eV": {"reaction": "Ni(solid) + 5 CH4(g) → Ni(cyclo[CCHCHCHCH])* + 8 H2(g)", "rev-vdW-DF2": 6.31, "r²SCAN+rVV10": 7.14, "optB88-vdW": 6.27, "RPBE": 7.61, "range": "1.34 eV, 20% of their mean size (0.87 eV without RPBE)", "signs": "agree"}, "in_rev-vdW-DF2": {"bonded": "Ni to 2 Al and 2 Ni; C to 1 Al", "bonds_to_the_slab_Å": {"Ni1–Ni(s)": [2.33, 2.46], "Ni1–Al(s)": [2.42, 2.52], "C2–Al(s)": [2.05]}, "own_bonds_Å": {"Ni1–C2": 2.17, "Ni1–C3": 2.12, "C2–C3": 1.45, "Ni1–C5": 2.12, "C3–C5": 1.43, "Ni1–C7": 2.12, "C5–C7": 1.42, "Ni1–C9": 2.14, "C2–C9": 1.46, "C7–C9": 1.43}, "bader_charge_e": -1.29, "bader_charges_e": {"Ni1": -0.34, "C2": -0.66, "C3": -0.11, "C5": -0.1, "C7": -0.1, "C9": -0.19}, "work_function_eV": {"clean": 4.89, "with_it": 4.43}, "d_band_centre_of_the_bonded_atoms_when_clean_eV": -1.53, "largest_move_of_a_slab_atom_Å": 0.39, "poses_and_their_eV_above_it_on_the_structures_mesh": [["Ni to 2 Al and 2 Ni; C to 1 Al", 0.0], ["Ni to 2 Al and 1 Ni; C to 1 Ni", 0.22], ["Ni to 2 Al and 1 Ni; C to 1 Al and 1 Ni", 0.25], ["Ni to 2 Al and 2 Ni; C to 1 Al and 1 Ni", 0.31]], "structure_Å": "Ni1 0.00 0.00 1.53; C2 -0.01 -2.11 2.04; C3 -1.11 -1.40 2.66; H4 -2.16 -1.65 2.52; C5 -0.63 -0.36 3.52; H6 -1.23 0.30 4.13; C7 0.80 -0.38 3.46; H8 1.48 0.26 4.02; C9 1.18 -1.44 2.57; H10 2.20 -1.78 2.42; Al(s) -1.61 1.37 0.15; Al(s) 1.65 -0.88 -0.01; Ni(s) 0.92 1.57 -0.12; Ni(s) -1.03 -1.08 -0.26; Al(s) -0.01 -3.31 0.39"}, "run_times": ["a search for a fragment's poses with the learned potential PET-MAD (74 atoms): 202 s on 16 vCPUs (AMD EPYC).", "relaxations with a learned potential, and not DFT (74 atoms): 19 s on one shared H100.", "rev-vdW-DF2 relaxation of a slab, 6 runs (64 to 74 atoms): 23 to 133 s each on 16 vCPUs (AMD EPYC).", "rev-vdW-DF2 single point on a slab, with a search for lower electronic states, 3 runs (64 to 74 atoms): 11 to 152 s each on 16 vCPUs (AMD EPYC).", "r²SCAN+rVV10 single point on a slab, with a search for lower electronic states, 2 runs (64 to 74 atoms): 70 to 71 s each on 16 vCPUs (AMD EPYC).", "optB88-vdW single point on a slab, with a search for lower electronic states, 2 runs (64 to 74 atoms): 18 to 28 s each on 16 vCPUs (AMD EPYC).", "RPBE single point on a slab, with a search for lower electronic states, 2 runs (64 to 74 atoms): 17 to 20 s each on 16 vCPUs (AMD EPYC).", "rev-vdW-DF2 force constants of an adsorbate by finite differences in the DFT code, 2 runs (74 atoms): 218 to 231 s each on 16 vCPUs (AMD EPYC)."]}